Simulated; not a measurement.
{"formula": "Pu2Ti2O5Se2", "space_group": "I4/mmm", "property": "band gap", "method": {"name": "HSE06, without phonons or spin–orbit coupling", "program": "dft"}, "notes": ["HSE06 exaggerates a metal's splitting of the spins, and can make a half-metal of one that really has no such gap, or no moments.", "The calculation keeps the crystal's symmetry, so it could miss a gap that needs orbitals or charges to order, or atoms to pair.", "The remaining notes are on the crystal's structure and ground state.", "A partly filled 5f shell has several states in r²SCAN, and a calculation can end in one that is up to 0.1 eV per atom above the lowest, with another gap and another ranking of the magnetic orders.", "r²SCAN puts the filled 5f levels of plutonium too high and the empty ones too low, which can close a gap, and then makes its magnetic order unreliable.", "Without a U, r²SCAN can turn an insulating oxide or halide with moments into a metal.", "r²SCAN can give a metal moments that are too large, or that the real one lacks, and can choose the wrong order."], "caution": "Some of these results are doubtful; see the notes after them.", "values": {"band_gap_eV": 0.0, "gap_of_one_spin_eV": 1.19}, "structure": {"cell": {"a": 3.884, "c": 23.459}, "sites": [["Pu", "4e", 0, 0, 0.3419], ["Ti", "4e", 0, 0, 0.0766], ["O", "2a", 0, 0, 0], ["O", "8g", 0, 0.5, 0.0946], ["Se", "4e", 0, 0, 0.2045]], "relaxed_in": "r²SCAN", "starting_structure": "a calculated one from the Open Quantum Materials Database"}, "ground_state": {"method": "r²SCAN", "program": "dft", "energy_above_hull_meV_per_atom": 0, "band_gap_eV": 0.0, "band_gap_with_spin_orbit_eV": 0.0, "magnetic_order": "ferromagnetic", "kind_of_order_is_decided_in_this_method": false}, "notes_on_the_results": {"notes": ["The bands touch, cross or nearly do, so any gap is under 0.05 eV.", "The band edges aren't followed once the gap has closed, so how far the bands overlap or have crossed is unknown.", "It is a half-metal in HSE06: the minority spin has a gap of 1.19 eV, with the Fermi level about 1.0 eV above the gap's lower edge.", "In r²SCAN it is a half-metal too.", "The remaining notes are on the crystal's structure and ground state.", "The ground state's moments on plutonium are the spins alone, without the orbital moments that spin–orbit coupling brings. The real moments on plutonium, and their order, may be quite different, or they may vanish.", "The magnetic order is undecided, since the lowest states are too close to rank with confidence.", "Spin–orbit coupling takes the ground state's density of states at the Fermi level from 0.07 to 0.68 per eV per atom. So large a change may come from a sharp peak, and is then unreliable."], "on_the_method": {"known_error": "In our tests HSE06 and r²SCAN disagreed on which magnets are half-metals, as on Co₂MnSi and Co₂FeSi, and we have no test of one spin's gap against measurement."}}, "run_times": {"this_property": ["HSE06 single point with band energies, 2 runs (11 atoms, 147 k-points, bands at 7 k-points, spin-polarised): 4.8 to 16 min each on 16 vCPUs (Intel Xeon).", "PBEsol+U single point, 3 runs (11 atoms, 25 k-points, spin-polarised): 17 to 27 s each on 4 vCPUs (Intel Xeon), summing to 63 s.", "PBEsol+U search for the lowest filling of the orbitals (11 atoms, 25 k-points, spin-polarised, light settings): 4.8 min on 4 vCPUs (Intel Xeon).", "Together these used 5.9 vCPU-hours."]}}